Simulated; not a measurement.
{"material": "ZrO2 with Yb on 18.8% of the cation sites and compensating vacancies on 4.69% of the O sites, stress-free", "series": ["ZrO2 with 6 X on cation sites and 3 anion vacancies, in a cell of 32 formula units, stress-free: the element X changes", "Fluorite oxides with 6 Yb on cation sites and 3 anion vacancies, in a cell of 32 formula units, stress-free: the host changes", "ZrO2 with 2n Yb on cation sites and n anion vacancies, in a cell of 32 formula units, stress-free: the number n changes"], "method": "Plane-wave PAW DFT in our DFT code, with static nuclei, in a neutral periodic cell of 32 formula units, Zr26Yb6O61. Structures were searched with the learned potential PET-MAD, which also proposed the steps, and relaxed on r²SCAN+rVV10's forces at the k-point (¼, ¼, ¼). Values in r²SCAN, PBEsol and LDA are each relaxed again in that functional, on its own lattice, and HSE06's are single points on the r²SCAN+rVV10 structures. Energies, gaps and charges are taken on four k-points that include Γ, after a search for lower electronic states, which also tries spin in the main method, and in the others if the gap is narrow. A gap is between the last filled and the first empty level there, a defect's included. The smooth cutoff is centred at 570 eV, or 510 eV in HSE06. The cell's edges are free and its angles held, but for the monoclinic phase's own. The polar phase's long axis is a, its polar and spacer layers alternate along b, and its polar axis is c. Space groups are those of the pure oxides. Each phase was tested for a plateau by relaxing its atoms further, towards 0.001 eV/Å, and then its cell if they moved, and any fall of over 0.5 meV per formula unit was kept. The cations are in one fixed quasi-random arrangement. The 4f shell of Yb is held in the core. Coordinations are Hoppe's effective ones, with their weighted bond lengths. PET-MAD tried each compensating vacancy or guest anion on each site in turn, separately in each stress-free phase. With several such vacancies that reaches only a few of their arrangements, so a phase's lowest one may lie several to tens of meV per formula unit under the one that is given. The search for the tetragonal phase leans against forms in which Hf and Zr lose their eighth bond, and of two searches for a sevenfold phase, one that keeps it whole is preferred to one that half collapses. Two cells' levels are lined up by the mean electrostatic potential at their O atoms. There is no vibrational, surface or interface energy.", "known_errors": ["The checks against measurements give mean differences, for r²SCAN+rVV10 unless another method is named. Our marks were set beforehand. A value's is in brackets, and changes between compositions or stresses have to be within 50% of their size, with 80% going the right way.", "The polar phase's lattice constants, against measured ones of HfO2 with Ce, Y or Zr and of ZrO2: 0.6% off on 16 values (mark 1%). This met our marks.", "The HSE06 gap, against a film of Hf0.5Zr0.5O2: 6% too high on 1 value (mark 10%). This met our marks.", "The tetragonal phase's energy over the monoclinic's at 0 K, against the heats of that change in hot HfO2 and ZrO2: 28% too high on 2 values (mark 30%); the change is 98% off. This missed our marks.", "Whether the dopants with which one lab found a high remanent polarisation (Y, La, Sr, Ba, Nd, Sm and Er) favour polar over monoclinic HfO2, at 6.25%, more than those with a low one (Al, Ga, In, Mg, Co and Ni): 42 of 42 pairs go the right way. This met our marks. The order within either group wasn't tested.", "Which way HfO2's phases move with more Y, Sr, Ba, Mg or Ce, against experiment: 5 of 6 go the right way. This met our marks. The wrong one is Mg's.", "Other dopants weren't checked, nor the effects of vacancies or strain.", "VASP's r²SCAN+rVV10 differs by 6% on 23 energies (of 36 meV per formula unit on average).", "In undoped crystals, on 33 energies (of 47 meV per formula unit on average), the differences from the RPA are 6% for r²SCAN+rVV10, 33% for r²SCAN, 13% for PBEsol, 35% for LDA and 50% for HSE06.", "A doped cell's stress-free phases are searched twice, the second time harder. So a lower form may remain.", "Another quasi-random arrangement of the dopants changed 84 energies between phases by 24% on average, and 28 meV per formula unit at most."], "doubts": ["Some of these results are doubtful; see the notes after them."], "energy_over_the_polar_phase_meV_per_formula_unit": {"monoclinic (P2₁/c)": {"r²SCAN+rVV10": -9.5, "r²SCAN": -24.4, "PBEsol": -24.5, "LDA": -9.3, "HSE06": -34.5, "methods_agree_on_the_sign": "yes"}, "antipolar orthorhombic (Pbca)": {"r²SCAN+rVV10": 1.0, "r²SCAN": 2.2, "PBEsol": 0.5, "LDA": 0.3, "HSE06": 4.1, "methods_agree_on_the_sign": "too close to tell"}, "tetragonal (P4₂/nmc)": {"r²SCAN+rVV10": -67.7, "r²SCAN": -60.1, "PBEsol": -64.4, "LDA": -83.8, "HSE06": -58.6, "methods_agree_on_the_sign": "yes"}}, "lowest_of_these": {"r²SCAN+rVV10": "tetragonal", "r²SCAN": "tetragonal", "PBEsol": "tetragonal", "LDA": "tetragonal", "HSE06": "tetragonal"}, "r²SCAN+rVV10_over_the_polar_phase_in_two_other_quasi_random_arrangements_searched_once_meV_per_formula_unit": ["no polar phase was found", {"monoclinic": -25.7, "antipolar": -38.5, "tetragonal": -84.3}], "changes": {"from": "ZrO2, stress-free", "the monoclinic (P2₁/c) phase's energy over the polar phase's, in meV per formula unit": {"r²SCAN+rVV10": 24.7, "r²SCAN": 26.0, "PBEsol": 28.2, "LDA": 30.2, "HSE06": 28.2, "methods_agree_on_the_sign": "yes"}, "the antipolar orthorhombic (Pbca) phase's energy over the polar phase's, in meV per formula unit": {"r²SCAN+rVV10": 14.8, "r²SCAN": 12.2, "PBEsol": 11.7, "LDA": 13.5, "HSE06": 11.5, "methods_agree_on_the_sign": "yes"}, "the tetragonal (P4₂/nmc) phase's energy over the polar phase's, in meV per formula unit": {"r²SCAN+rVV10": -94.5, "r²SCAN": -90.5, "PBEsol": -90.4, "LDA": -93.9, "HSE06": -90.3, "methods_agree_on_the_sign": "yes"}, "the polar phase's gap, in eV": {"r²SCAN+rVV10": -0.35, "r²SCAN": -0.33, "PBEsol": -0.28, "LDA": -0.33, "HSE06": -0.4, "methods_agree_on_the_sign": "yes"}, "the polar phase's last filled and first empty levels, in eV": {"HSE06": [0.06, -0.34]}}, "phases": {"polar orthorhombic (Pca2₁)": {"search": "PET-MAD relaxed 483 starts, of which 133 kept this phase, and r²SCAN+rVV10 refined 7.", "r²SCAN+rVV10": {"a_b_c_A": [5.228, 5.125, 5.136], "volume_per_cation_site_A3": 34.4, "by_element": {"Yb": {"coordination": 6.8, "bond_A": 2.272, "bader_charge_e": 2.22}, "Zr": {"coordination": 6.5, "bond_A": 2.137, "bader_charge_e": 2.68}, "O": {"coordination": 3.4, "bond_A": 2.156, "bader_charge_e": -1.36}}, "mean_anion_shifts_from_fluorite_A": {"tetragonal_along_a": 0.251, "polar_along_c": 0.17, "antipolar_along_c": 0.161}, "rms_shift_from_the_pure_phase_A": 0.29}, "r²SCAN": {"a_b_c_A": [5.248, 5.134, 5.151]}, "PBEsol": {"a_b_c_A": [5.218, 5.112, 5.127]}, "LDA": {"a_b_c_A": [5.165, 5.077, 5.084]}, "gap_eV": {"r²SCAN+rVV10": 4.05, "r²SCAN": 4.07, "PBEsol": 3.59, "LDA": 3.57, "HSE06": 5.12}, "lowest_sites_found": [{"what": "anion vacancy", "bonded_sites": ["Yb", "Zr", "Zr"], "nearest_dopant_A": 2.2, "nearest_vacancy_A": 4.7}, {"what": "anion vacancy", "bonded_sites": ["Zr", "Zr", "Zr"], "nearest_dopant_A": 3.5, "nearest_vacancy_A": 3.0}, {"what": "anion vacancy", "bonded_sites": ["Yb", "Zr", "Zr"], "nearest_dopant_A": 2.1, "nearest_vacancy_A": 3.0}]}, "monoclinic (P2₁/c)": {"search": "PET-MAD relaxed 227 starts, of which 214 kept this phase, and r²SCAN+rVV10 refined 18.", "r²SCAN+rVV10": {"a_b_c_A": [5.325, 5.189, 5.191], "angles_deg": [90.0, 90.0, 97.9], "volume_per_cation_site_A3": 35.52, "by_element": {"Yb": {"coordination": 6.3, "bond_A": 2.236, "bader_charge_e": 2.21}, "Zr": {"coordination": 6.4, "bond_A": 2.133, "bader_charge_e": 2.67}, "O": {"coordination": 3.4, "bond_A": 2.151, "bader_charge_e": -1.36}}}, "r²SCAN": {"a_b_c_A": [5.346, 5.207, 5.21], "angles_deg": [90.0, 90.0, 98.3]}, "PBEsol": {"a_b_c_A": [5.319, 5.186, 5.193], "angles_deg": [90.0, 90.0, 98.6]}, "LDA": {"a_b_c_A": [5.268, 5.143, 5.145], "angles_deg": [90.0, 90.0, 98.3]}, "gap_eV": {"r²SCAN+rVV10": 4.16, "r²SCAN": 4.16, "PBEsol": 3.65, "LDA": 3.66, "HSE06": 5.27}, "last_filled_and_first_empty_levels'_shifts_from_the_polar_phase_eV": {"HSE06": [-0.09, 0.06]}, "lowest_sites_found": [{"what": "anion vacancy", "bonded_sites": ["Yb", "Yb", "Zr"], "nearest_dopant_A": 2.0, "nearest_vacancy_A": 2.9}, {"what": "anion vacancy", "bonded_sites": ["Zr", "Zr", "Zr"], "nearest_dopant_A": 3.8, "nearest_vacancy_A": 5.7}, {"what": "anion vacancy", "bonded_sites": ["Yb", "Yb", "Zr"], "nearest_dopant_A": 2.1, "nearest_vacancy_A": 2.9}]}, "antipolar orthorhombic (Pbca)": {"search": "PET-MAD relaxed 323 starts, of which 224 kept this phase, and r²SCAN+rVV10 refined 13.", "r²SCAN+rVV10": {"a_b_c_A": [5.232, 5.12, 5.126], "volume_per_cation_site_A3": 34.33, "by_element": {"Yb": {"coordination": 6.4, "bond_A": 2.248, "bader_charge_e": 2.21}, "Zr": {"coordination": 6.6, "bond_A": 2.142, "bader_charge_e": 2.68}, "O": {"coordination": 3.4, "bond_A": 2.158, "bader_charge_e": -1.36}}}, "r²SCAN": {"a_b_c_A": [5.245, 5.132, 5.14]}, "PBEsol": {"a_b_c_A": [5.218, 5.111, 5.116]}, "LDA": {"a_b_c_A": [5.163, 5.075, 5.078]}, "gap_eV": {"r²SCAN+rVV10": 4.11, "r²SCAN": 4.14, "PBEsol": 3.63, "LDA": 3.63, "HSE06": 5.21}, "last_filled_and_first_empty_levels'_shifts_from_the_polar_phase_eV": {"HSE06": [-0.07, 0.03]}, "lowest_sites_found": [{"what": "anion vacancy", "bonded_sites": ["Yb", "Zr", "Zr"], "nearest_dopant_A": 2.2, "nearest_vacancy_A": 3.0}, {"what": "anion vacancy", "bonded_sites": ["Yb", "Yb", "Zr"], "nearest_dopant_A": 2.0, "nearest_vacancy_A": 3.0}, {"what": "anion vacancy", "bonded_sites": ["Yb", "Yb", "Zr", "Zr"], "nearest_dopant_A": 2.2, "nearest_vacancy_A": 5.6}]}, "tetragonal (P4₂/nmc)": {"search": "PET-MAD relaxed 211 starts, of which 211 kept this phase, and r²SCAN+rVV10 refined 18.", "r²SCAN+rVV10": {"a_b_c_A": [5.134, 5.128, 5.127], "volume_per_cation_site_A3": 33.74, "by_element": {"Yb": {"coordination": 7.7, "bond_A": 2.298, "bader_charge_e": 2.23}, "Zr": {"coordination": 6.8, "bond_A": 2.155, "bader_charge_e": 2.69}, "O": {"coordination": 3.6, "bond_A": 2.178, "bader_charge_e": -1.36}}, "rms_shift_from_the_pure_phase_A": 0.23, "share_of_Hf_and_Zr_with_eight_bonds_of_those_that_vacancies_allow": 0.8}, "r²SCAN": {"a_b_c_A": [5.152, 5.147, 5.143]}, "PBEsol": {"a_b_c_A": [5.12, 5.115, 5.115]}, "LDA": {"a_b_c_A": [5.072, 5.069, 5.07]}, "gap_eV": {"r²SCAN+rVV10": 4.27, "r²SCAN": 4.29, "PBEsol": 3.76, "LDA": 3.72, "HSE06": 5.4}, "last_filled_and_first_empty_levels'_shifts_from_the_polar_phase_eV": {"HSE06": [0.02, 0.3]}, "note": "It's nearer to the cubic phase than to the tetragonal one, and that shift is from the cubic one.", "lowest_sites_found": [{"what": "anion vacancy", "bonded_sites": ["Zr", "Zr", "Zr", "Zr"], "nearest_dopant_A": 4.3, "nearest_vacancy_A": 5.7}, {"what": "anion vacancy", "bonded_sites": ["Zr", "Zr", "Zr", "Zr"], "nearest_dopant_A": 4.3, "nearest_vacancy_A": 5.7}, {"what": "anion vacancy", "bonded_sites": ["Zr", "Zr", "Zr", "Zr"], "nearest_dopant_A": 4.3, "nearest_vacancy_A": 5.7}]}, "non-polar orthorhombic (Pbcn)": {"search": "PET-MAD relaxed 507 starts, of which 0 kept this phase, and r²SCAN+rVV10 refined 2.", "not_found": "In r²SCAN+rVV10 it relaxed to a structure nearer to the tetragonal phase. It ended 0.23 Å rms from the pure tetragonal phase, with 1 atom over 0.7 Å from its sites, and 17% of the way to the antipolar phase. That end lies at -40.1 meV per formula unit from the polar phase."}}, "r²SCAN+rVV10_structure_of_the_polar_phase": {"cell_A": [[10.455, 0.0, 0.0], [0.0, 10.25, 0.0], [0.0, 0.0, 10.272]], "fractional_positions": {"Yb": "0.0116 0.0087 0.0048; 0.2465 0.5085 0.2451; 0.4879 0.2463 0.2550; 0.4981 0.5027 0.5038; 0.4927 0.7425 0.7580; 0.7322 0.5141 0.2547", "Zr": "0.0150 0.0055 0.4993; 0.0026 0.2370 0.2492; 0.9911 0.2403 0.7468; 0.0150 0.5134 0.9930; 0.9927 0.5111 0.5051; 0.9867 0.7401 0.2504; 0.9860 0.7517 0.7554; 0.2422 0.0071 0.2517; 0.2353 0.0034 0.7547; 0.2718 0.2426 0.9928; 0.2670 0.2356 0.5137; 0.2381 0.5123 0.7403; 0.2631 0.7438 0.9996; 0.2643 0.7461 0.5059; 0.5128 0.0052 0.0038; 0.5167 0.0068 0.4989; 0.4918 0.2408 0.7436; 0.4972 0.5059 0.0084; 0.4860 0.7448 0.2553; 0.7351 0.0040 0.2503; 0.7366 0.0067 0.7456; 0.7541 0.2337 0.9940; 0.7631 0.2429 0.4864; 0.7463 0.5151 0.7369; 0.7613 0.7352 0.9994; 0.7589 0.7460 0.4983", "O": "0.1476 0.1469 0.1307; 0.1183 0.1591 0.3861; 0.1368 0.1345 0.6328; 0.1156 0.1491 0.8754; 0.0693 0.3968 0.1558; 0.1043 0.3825 0.6132; 0.1635 0.3956 0.8956; 0.1267 0.6495 0.1196; 0.1061 0.6152 0.3772; 0.1275 0.6392 0.6249; 0.1165 0.6399 0.8707; 0.0659 0.9160 0.1957; 0.1822 0.9131 0.4302; 0.0674 0.9083 0.6731; 0.1777 0.9028 0.9206; 0.3843 0.1086 0.1217; 0.3690 0.1129 0.3796; 0.3857 0.1120 0.6236; 0.3682 0.1084 0.8728; 0.3601 0.3703 0.1267; 0.3497 0.3702 0.3906; 0.3476 0.3566 0.6552; 0.4376 0.3470 0.9016; 0.3855 0.6193 0.1272; 0.3594 0.6272 0.3774; 0.3752 0.6133 0.6304; 0.3589 0.6020 0.8820; 0.3150 0.8458 0.1767; 0.4289 0.8513 0.4259; 0.3188 0.8490 0.6741; 0.4281 0.8431 0.9372; 0.6403 0.1303 0.1234; 0.6214 0.1301 0.3757; 0.6435 0.1482 0.6222; 0.6181 0.1449 0.8765; 0.6523 0.3864 0.0854; 0.6379 0.3748 0.3905; 0.5991 0.3948 0.6840; 0.6232 0.6470 0.1264; 0.6121 0.6426 0.3785; 0.6411 0.6400 0.6262; 0.6229 0.6033 0.8810; 0.5679 0.9088 0.1773; 0.6804 0.9034 0.4177; 0.5732 0.9169 0.6694; 0.6748 0.8965 0.9155; 0.8801 0.1476 0.1230; 0.8710 0.1098 0.3719; 0.8893 0.1190 0.6205; 0.8655 0.1131 0.8662; 0.9083 0.3655 0.3750; 0.8504 0.3703 0.6311; 0.8905 0.3622 0.9043; 0.8840 0.6029 0.1226; 0.8598 0.6202 0.3798; 0.8862 0.6200 0.6272; 0.8666 0.6099 0.8721; 0.8226 0.8452 0.1678; 0.9325 0.8449 0.4248; 0.8214 0.8502 0.6693; 0.9240 0.8378 0.9229"}}, "notes_on_the_results": {"doubts": ["The cell that is listed as the polar phase is strongly distorted, and lies 40% of the way to the tetragonal phase. The other energies count from it.", "The cell that is listed as the monoclinic phase is strongly distorted, and lies 35% of the way to the tetragonal phase.", "Of two searches for the stress-free antipolar phase, before any neutral vacancy was added, the less distorted cell was kept, which lay 17% of the way to another phase or variant. The other, at 29%, was 23 meV per formula unit lower in r²SCAN+rVV10.", "Of the Hf and Zr that could have eight bonds in the tetragonal cell, fewer keep them in r²SCAN (49%) than in r²SCAN+rVV10 (80%). So that cell has distorted there, and part of the difference between the functionals is one of structure."]}, "run_times": ["one phase's search with PET-MAD, and its r²SCAN+rVV10 relaxations in our DFT code, 20 runs (93 atoms): 945 to 7,888 s each on 8 vCPUs (AMD EPYC).", "tighter r²SCAN+rVV10 relaxations of the phases in our DFT code, 11 runs (93 atoms): 52 to 167 s each on 8 vCPUs (AMD EPYC, Intel Xeon).", "r²SCAN+rVV10 single points in our DFT code, with a search for lower electronic states and Bader charges (93 atoms): 498 s on 16 vCPUs (AMD EPYC).", "the phases, bands and saddle relaxed again in r²SCAN, in our DFT code, with steps from PET-MAD (93 atoms): 311 s on 8 vCPUs (AMD EPYC).", "tighter r²SCAN relaxations of the phases in our DFT code (93 atoms): 204 s on 8 vCPUs (AMD EPYC).", "r²SCAN single points in our DFT code, with a search for lower electronic states (93 atoms): 215 s on 16 vCPUs (AMD EPYC).", "the phases, bands and saddle relaxed again in PBEsol, in our DFT code, with steps from PET-MAD (93 atoms): 197 s on 8 vCPUs (AMD EPYC).", "tighter PBEsol relaxations of the phases in our DFT code (93 atoms): 251 s on 8 vCPUs (Intel Xeon).", "PBEsol single points in our DFT code, with a search for lower electronic states (93 atoms): 127 s on 16 vCPUs (AMD EPYC).", "the phases, bands and saddle relaxed again in LDA, in our DFT code, with steps from PET-MAD (93 atoms): 225 s on 8 vCPUs (AMD EPYC).", "tighter LDA relaxations of the phases in our DFT code (93 atoms): 185 s on 8 vCPUs (Intel Xeon).", "LDA single points in our DFT code, with a search for lower electronic states (93 atoms): 127 s on 16 vCPUs (AMD EPYC).", "HSE06 single points in our DFT code, with a search for lower electronic states (93 atoms): 47 s on one H200.", "r²SCAN+rVV10 single points in our DFT code, with a search for lower electronic states (93 atoms): 134 s on 16 vCPUs (AMD EPYC)."]}